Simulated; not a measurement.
{"formula": "BaYMg2", "space_group": "P4/mmm", "property": "relaxed structure and formation energy", "method": {"name": "r²SCAN", "program": "dft", "known_error": "On alloys and other crystals with few anions or none in our tests, it missed measured formation enthalpies by 0.05 eV per atom and volumes by 1.5% on average. Its competing phases and elements may have used any of our builds. Put on one zero, their energies agreed within 0.13 meV per atom in nine of ten, but about one magnetic run in fifty ended in another state."}, "notes": ["A learned potential took the relaxation's first steps, and DFT finished it. No distortion of lower symmetry was looked for, except any that an order of spins or orbitals brings, so the crystal may be unstable against one.", "The hull is built from a list of measured and predicted phases of these elements, in the same method. Most of those were relaxed by a learned potential and then loosely by DFT, which in a few left the potential's cell as it was.", "In our tests the cohesive energies of 22 transition metals missed by 0.4 eV per atom on average, and a compound carries its elements' errors in proportion.", "The states at the Fermi level are averaged over about 0.1 eV.", "The formation energy is relative to bcc Ba, hcp Y (ferromagnetic in r²SCAN, unlike the real metal; the moments lower that metal by about 40 meV per Y atom) and hcp Mg.", "Our list of phases has no other structure of this formula, so none was compared."], "caution": "Some of these results are doubtful; see the notes after them.", "structure": {"cell": {"a": 3.996, "c": 8.478}, "sites": [["Ba", "1a", 0, 0, 0], ["Y", "1b", 0, 0, 0.5], ["Mg", "2h", 0.5, 0.5, 0.2976]], "relaxed_in": "r²SCAN", "before_relaxation": {"source": "a calculated one from the Alexandria database", "space_group": "P4/mmm", "cell": {"a": 4.006, "c": 8.381}, "sites": [["Ba", "1a", 0, 0, 0], ["Y", "1b", 0, 0, 0.5], ["Mg", "2h", 0.5, 0.5, 0.2965]]}}, "values": {"formation_energy_eV_per_atom": -0.048, "energy_above_hull_meV_per_atom": 44, "cohesive_energy_eV_per_atom": 2.44, "band_gap_eV": 0.0, "states_at_fermi_level_per_eV_per_atom": 0.86, "unenhanced_sommerfeld_coefficient_mJ_per_K2_per_mol_of_atoms": 2.04, "density_g_per_cm3": 3.37, "volume_Å3_per_atom": 33.85, "magnetic_order": "ferromagnetic", "kind_of_order_is_decided_in_this_method": false, "net_moment_μB_per_formula_unit": 0.28, "dimensions_of_bonding": 3, "is_polar": false, "nearest_neighbours_Å": {"Y–Mg": 3.31, "Ba–Mg": 3.79}, "neighbours": {"Ba": "8 Mg at 3.79 Å, 4 Ba at 4.00 Å and 2 Y at 4.24 Å", "Y": "8 Mg at 3.31 Å, 4 Y at 4.00 Å and 2 Ba at 4.24 Å", "Mg": "4 Y at 3.31 Å, 1 Mg at 3.43 Å and 4 Ba at 3.79 Å"}, "lowest_mixture_of_other_formulas": [{"formula": "YMg", "space_group": "Pm-3m", "share_of_atoms": 0.5, "formation_energy_eV_per_atom": -0.112, "structure_is_from": "the Materials Project"}, {"formula": "BaMg2", "space_group": "P6_3/mmc", "share_of_atoms": 0.375, "formation_energy_eV_per_atom": -0.097, "structure_is_from": "the Materials Project"}, {"formula": "Ba", "share_of_atoms": 0.125}], "energy_above_that_mixture_meV_per_atom": 44}, "notes_on_the_results": {"notes": ["The magnetic order is undecided, since a rougher run with opposed spins, which are slight within the atomic spheres, ended near or below parallel spins and wasn't followed up. DFT often gives a metal weak moments that the real one lacks, so this one's may not be real."]}, "run_times": {"relaxation_and_ground_state": ["The learned potential PET-MAD, first guess at the structure, which DFT may not use (4 atoms): 12 s on 4 vCPUs (AMD EPYC).", "r²SCAN single point, 11 runs: from 6 s (4 atoms, 294 k-points, light settings) to 17 s (8 atoms, 192 k-points, spin-polarised, light settings) on 4 vCPUs (AMD EPYC), summing to 2.1 min.", "r²SCAN single point (16 atoms, 96 k-points, spin-polarised, light settings): 15 s on 16 vCPUs (AMD EPYC).", "r²SCAN relaxation, 2 runs (4 atoms, 294 k-points): 11 s (5 steps) and 18 s (spin-polarised, 4 steps) on 4 vCPUs (AMD EPYC).", "r²SCAN relaxation, 2 runs (4 atoms, 1,568 k-points, 4 steps): 10 s and 29 s (spin-polarised) on 16 vCPUs (AMD EPYC).", "r²SCAN single point with band energies (4 atoms, 1,568 k-points, bands at 160 k-points, spin-polarised): 15 s on 16 vCPUs (AMD EPYC).", "Together these used 29 vCPU-minutes."]}}